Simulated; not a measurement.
{"formula": "Ta3Ga", "space_group": "I-4", "property": "plasma frequency and Fermi velocity", "method": {"name": "r²SCAN", "program": "The DFT code and BoltzTraP2 26.3.1", "known_error": "In our tests on 28 metals, its plasma frequencies missed the measured ones by 13% in the median and were mostly too high, most of all in the magnets Fe and FeSn, at 1.7 and 2.6 times the measured."}, "notes": ["BoltzTraP2 interpolated the bands from 294 irreducible k-points. The sums over the Fermi surface are at 300 K, without spin–orbit coupling. The plasma frequency is Drude's, unscreened. All electrons are taken to have one mean free path λ, which isn't calculated. Correlations that make electrons heavier are left out."], "structure": {"cell": {"a": 10.358, "c": 5.184}, "sites": [["Ta", "8g", 0.0169, 0.1445, 0.2318], ["Ta", "8g", 0.0826, 0.602, 0.0269], ["Ta", "8g", 0.19, 0.7134, 0.4907], ["Ga", "8g", 0.028, 0.2091, 0.727]], "relaxed_in": "r²SCAN", "starting_structure": "a calculated one from the Alexandria database"}, "values": {"plasma_frequency_eV": 1.7, "rms_fermi_velocity_1e5_m_per_s": 1.64, "resistivity_times_mean_free_path_1e-16_ohm_m2": 29.7, "lowest_plasma_frequency_eV": 1.64, "highest_plasma_frequency_eV": 1.82, "resistivity_times_mean_free_path_along_best_axis_1e-16_ohm_m2": 27.2, "resistivity_times_mean_free_path_along_worst_axis_1e-16_ohm_m2": 31.2}, "ground_state": {"method": "r²SCAN", "program": "dft", "energy_above_hull_meV_per_atom": 54, "magnetic_order": "none"}, "notes_on_the_results": {"notes": ["The plasma frequency is 1.64 eV in the ab plane and 1.82 along c, with a root mean square of 1.70. On their own k-mesh, these sums have 0.72 states per eV and atom at the Fermi level.", "The resistivity times λ is 31.2 × 10⁻¹⁶ Ω m² in the ab plane and 27.2 along c, with a harmonic mean of 29.7."]}, "run_times": {"this_property": ["r²SCAN single point with band energies, 5 runs (16 atoms, 160 k-points): from 32 s (bands at 143 k-points) to 81 s (bands at 320 k-points) on 16 vCPUs (Intel Xeon), summing to 4.5 min.", "BoltzTraP2, band interpolation and Boltzmann transport, 3 runs (16 atoms): from 2 s (7 bands, 50 irreducible k-points) to 3 s (8 bands, 294 irreducible k-points) on 4 vCPUs (AMD EPYC), summing to 7 s.", "Together these used 72 vCPU-minutes."]}}